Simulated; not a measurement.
{"material": "amorphous SiO₂/largely crystalline HfO₂ with an oxide layer of 50% Ac and 50% Ge", "family": "dipole layers between amorphous silica and largely crystalline hafnia", "design": {"dopant": "Ge", "codopant": "Ac", "share": 50}, "added_cations_1e14_per_cm2": {"Ac": 3.63, "Ge": 3.63}, "method": "Learned potentials made this structure. NEP89 quenched the two films, and PET-MAD relaxed them, and then, with every mass set to 25 u, melted the middle of the stack at 5000 K, held it at 3200 K for 4.5 ps, cooled it to 1400 K in 9 ps and then to 100 K, and relaxed it. r²SCAN at 500 eV (PAW, Γ point, dipole correction) then relaxed it for up to 12 steps, towards 0.12 eV/Å. Atoms tagged 0 stayed where the potentials put them, and those tagged 2 moved as one body. The undoped stacks' and crystalline oxides' values were calculated beforehand in the DFT code, with the same PAW files. A threshold shift is the vacuum step of a blank, which is the same stack with a layer of HfO₂, less this stack's.", "check_against_measurements": "This method missed its check: for six elements, differences between mean shifts were 0.32 V off, where 0.25 was allowed and predicting no change gives 0.44. That supports a large change's direction, and not its size. The other quantities are unchecked. No measured shift was compared for Ac. No measured shift was compared for Ge.", "limits": "There is no silicon channel, gate metal or fixed charge, and the layer was put at the interface by hand. The potentials have no explicit long-range electrostatics. PET-MAD's energies favour large dipoles more than r²SCAN's do, so it probably exaggerates differences between layers. The slab's free faces can set its gap. The melt's height is fixed by an assumed volume for each oxide, which the added thickness mostly repeats.", "note": "This is one small glass. Its step scatters from glass to glass by 0.6 to 1.2 V, depending on the layer, so only the mean of many is a prediction. A state's shares are as the DFT code divides it among the atoms, and another division would give other shares.", "zero_of_the_shifts": "The blank only adds HfO₂ to HfO₂, which should shift nothing, yet its vacuum step lies 0.26 ± 0.05 V from that of the stack with no layer, for an unknown cause. So the zero of these shifts is unsure by about that much, and those from the blank were mostly more negative than the measured ones.", "threshold_shift_of_all_cells_V": {"mean": -0.442, "standard_error": 0.082, "cells": 124, "mean_from_the_stack_with_no_layer": -0.177}, "r2SCAN": {"vacuum_step_hafnia_less_silica_eV": -0.277, "slab_gap_eV": 3.918, "highest_filled_state_shares": {"Si": 0.0, "O": 0.95, "Hf": 0.04, "Ge": 0.0, "Ac": 0.0}, "lowest_empty_state_shares": {"Si": 0.11, "O": 0.66, "Hf": 0.02, "Ge": 0.15, "Ac": 0.06}, "threshold_shift_V": -1.231, "largest_force_left_eV_per_angstrom": 0.034, "dopants": {"Ac": {"effective_coordination_number": 5.16, "oxygen_bond_angstrom": 2.504, "share_of_its_oxygens_on_Si": 0.37, "share_of_its_oxygens_on_Hf": 0.63}, "Ge": {"effective_coordination_number": 3.97, "oxygen_bond_angstrom": 1.756, "share_of_its_oxygens_on_Si": 0.5, "share_of_its_oxygens_on_Hf": 0.44}}, "Si_O_Si_bridges": 42, "oxygens_on_one_Si": 12, "O_O_bonds": 0}, "structure_from_the_learned_potentials": {"cell_angstrom": [10.5, 10.5, 30.0], "elements": "Si O O O O O O Si O Si O O Si O Si Si O O O O O O O Si O Si Si Si O Si O O Si O Si O O O Si Si O O O O O O Si Si O O O O O O Si Si O O O O O Si Si O O O O Si O Si O Si O Hf Hf O Hf Hf Hf O O Hf Hf O O Hf Hf O Hf O O O O O O O Hf O Hf Hf O O O Hf O O O O O O Hf O O Hf O O O Hf O O O Hf O O O Hf O Hf O O O O O O O Hf Hf O Hf Hf O O O O O Ge O O O Ac O Ac O O O O O O O Ac Ge Ge Ac O Ge O", "tags": "0001010101010001011001101010100111000001011010011110001100101100101111101222212122212212112121222111122122112211111112222221122111212121122121111111111111111111111111", "positions_angstrom": [[4.192, 7.309, 6.478], [10.113, 2.678, 7.154], [5.676, 0.878, 5.356], [6.849, 2.152, 11.498], [7.445, 2.252, 6.862], [3.917, 5.142, 12.591], [2.158, 2.069, 6.633], [5.384, 8.215, 12.157], [2.629, 6.923, 6.251], [0.54, 1.257, 12.46], [1.363, 6.406, 8.579], [2.604, 5.006, 10.484], [7.486, 5.762, 8.813], [6.693, 7.176, 8.699], [5.198, 10.013, 6.175], [8.924, 0.207, 9.818], [8.448, 8.192, 6.612], [7.596, 5.387, 10.401], [9.123, 6.618, 12.186], [10.499, 6.681, 6.211], [5.989, 3.708, 5.488], [4.31, 1.07, 11.201], [4.678, 7.25, 16.44], [3.377, 1.341, 7.428], [0.259, 8.006, 10.678], [1.363, 6.176, 6.951], [0.791, 9.495, 10.914], [5.959, 2.256, 6.238], [3.947, 7.822, 12.884], [1.162, 3.162, 7.314], [6.44, 9.789, 7.196], [7.51, 4.784, 13.119], [1.375, 4.953, 9.493], [0.029, 10.485, 9.872], [8.837, 1.728, 7.459], [5.156, 6.067, 6.119], [8.263, 9.516, 9.015], [6.666, 4.734, 7.858], [5.213, 7.354, 9.316], [1.169, 6.092, 15.813], [4.788, 8.552, 5.572], [7.501, 1.088, 13.749], [4.88, 6.001, 10.123], [4.737, 2.256, 7.338], [8.268, 0.039, 11.29], [1.644, 3.34, 8.87], [6.424, 5.077, 6.264], [8.032, 1.331, 12.221], [0.407, 10.13, 12.384], [9.555, 1.972, 12.322], [4.828, 3.515, 10.72], [8.926, 6.031, 8.129], [8.643, 1.626, 9.066], [3.774, 10.405, 6.844], [5.243, 2.319, 11.733], [7.658, 5.867, 11.968], [4.245, 7.67, 8.076], [7.83, 5.786, 5.764], [5.185, 8.456, 10.549], [1.404, 4.589, 6.628], [5.982, 6.831, 19.034], [0.075, 6.596, 11.462], [8.938, 6.659, 6.618], [8.978, 0.225, 6.846], [1.739, 1.7, 11.427], [2.813, 1.052, 8.926], [0.12, 5.274, 10.498], [2.857, 0.813, 10.522], [2.38, 9.752, 10.725], [4.104, 4.898, 10.968], [6.563, 7.078, 12.342], [8.029, 9.513, 7.404], [7.173, 1.692, 17.234], [9.623, 1.532, 24.217], [4.375, 9.366, 23.116], [0.876, 7.926, 24.64], [6.124, 1.53, 24.218], [0.407, 3.21, 17.761], [9.623, 6.782, 24.216], [4.554, 9.653, 21.007], [2.625, 8.249, 22.824], [7.873, 9.368, 23.119], [2.624, 6.778, 24.213], [3.466, 5.856, 18.281], [0.87, 5.486, 24.583], [0.874, 4.115, 23.114], [9.716, 5.306, 20.445], [7.869, 5.488, 24.59], [2.253, 2.358, 20.576], [0.519, 1.689, 20.619], [7.875, 2.68, 24.643], [3.244, 9.047, 18.222], [6.124, 3.001, 22.828], [7.057, 5.558, 16.085], [7.875, 7.93, 24.644], [4.373, 7.927, 24.642], [7.872, 4.118, 23.117], [2.062, 3.429, 18.914], [8.376, 10.456, 17.247], [6.265, 0.261, 20.582], [7.825, 9.394, 20.978], [2.624, 2.998, 22.822], [4.372, 2.677, 24.642], [7.629, 8.152, 19.173], [7.869, 0.239, 24.592], [9.612, 0.279, 22.632], [5.73, 1.854, 19.539], [7.077, 9.693, 15.611], [0.876, 2.677, 24.641], [2.619, 0.274, 22.631], [2.507, 5.595, 20.168], [7.791, 4.119, 20.933], [4.32, 4.498, 20.885], [5.466, 5.552, 17.306], [1.182, 4.649, 16.548], [6.403, 4.301, 18.691], [9.389, 4.104, 18.8], [0.874, 9.365, 23.115], [9.622, 8.253, 22.828], [6.119, 0.278, 22.632], [0.87, 0.236, 24.585], [4.374, 4.116, 23.115], [2.62, 5.524, 22.63], [9.506, 1.55, 18.321], [1.316, 6.62, 12.499], [6.124, 6.779, 24.216], [6.118, 5.527, 22.63], [6.226, 5.361, 20.443], [1.027, 4.228, 21.084], [0.674, 6.292, 19.636], [4.374, 0.236, 24.587], [2.474, 5.792, 14.72], [6.125, 8.252, 22.828], [2.999, 0.821, 19.587], [9.611, 5.528, 22.631], [7.723, 2.705, 19.04], [9.699, 0.233, 20.438], [9.623, 3.003, 22.828], [2.624, 1.529, 24.215], [2.732, 9.295, 20.225], [4.373, 5.485, 24.586], [9.661, 2.844, 15.846], [8.021, 1.423, 20.556], [9.239, 9.572, 18.869], [4.884, 3.87, 16.232], [0.167, 1.444, 15.522], [0.845, 9.478, 20.948], [1.578, 1.829, 16.536], [1.721, 7.357, 16.664], [7.21, 3.388, 15.08], [4.851, 0.85, 15.205], [3.204, 3.184, 14.814], [10.28, 6.462, 15.154], [4.981, 2.676, 13.269], [1.058, 1.656, 13.955], [5.865, 9.528, 12.98], [9.796, 10.478, 15.788], [8.162, 6.593, 20.342], [6.47, 9.856, 18.698], [8.164, 7.382, 15.09], [2.898, 6.468, 13.162], [6.151, 0.02, 14.415], [4.612, 0.769, 17.707], [8.157, 8.127, 17.267], [3.275, 7.456, 17.471], [3.122, 7.384, 20.419]]}, "structure_after_r2SCAN": {"cell_angstrom": [10.5, 10.5, 30.0], "elements": "Si O O O O O O Si O Si O O Si O Si Si O O O O O O O Si O Si Si Si O Si O O Si O Si O O O Si Si O O O O O O Si Si O O O O O O Si Si O O O O O Si Si O O O O Si O Si O Si O Hf Hf O Hf Hf Hf O O Hf Hf O O Hf Hf O Hf O O O O O O O Hf O Hf Hf O O O Hf O O O O O O Hf O O Hf O O O Hf O O O Hf O O O Hf O Hf O O O O O O O Hf Hf O Hf Hf O O O O O Ge O O O Ac O Ac O O O O O O O Ac Ge Ge Ac O Ge O", "tags": "0001010101010001011001101010100111000001011010011110001100101100101111101222212122212212112121222111122122112211111112222221122111212121122121111111111111111111111111", "positions_angstrom": [[4.192, 7.309, 6.478], [10.113, 2.678, 7.154], [5.676, 0.878, 5.356], [6.975, 2.108, 11.419], [7.445, 2.252, 6.862], [4.113, 5.107, 12.468], [2.158, 2.069, 6.633], [5.506, 8.153, 12.18], [2.629, 6.923, 6.251], [0.687, 1.256, 12.439], [1.363, 6.406, 8.579], [2.695, 4.965, 10.429], [7.486, 5.762, 8.813], [6.693, 7.176, 8.699], [5.198, 10.013, 6.175], [8.984, 0.193, 9.796], [8.448, 8.192, 6.612], [7.672, 5.368, 10.383], [9.239, 6.602, 12.204], [10.499, 6.681, 6.211], [5.989, 3.708, 5.488], [4.458, 0.968, 11.05], [5.174, 7.018, 16.374], [3.377, 1.341, 7.428], [0.358, 7.972, 10.703], [1.363, 6.176, 6.951], [0.86, 9.477, 10.875], [5.959, 2.256, 6.238], [4.085, 7.768, 12.926], [1.162, 3.162, 7.314], [6.44, 9.789, 7.196], [7.711, 4.704, 13.093], [1.423, 4.942, 9.5], [0.081, 10.422, 9.792], [8.837, 1.728, 7.459], [5.156, 6.067, 6.119], [8.263, 9.516, 9.015], [6.666, 4.734, 7.858], [5.213, 7.354, 9.316], [1.574, 5.876, 15.854], [4.788, 8.552, 5.572], [7.688, 1.065, 13.702], [4.936, 5.927, 9.986], [4.737, 2.256, 7.338], [8.408, 0.021, 11.291], [1.644, 3.34, 8.87], [6.424, 5.077, 6.264], [8.175, 1.343, 12.177], [0.495, 10.133, 12.335], [9.705, 1.984, 12.281], [4.917, 3.431, 10.594], [8.926, 6.031, 8.129], [8.643, 1.626, 9.066], [3.774, 10.405, 6.844], [5.354, 2.236, 11.615], [7.777, 5.809, 11.965], [4.245, 7.67, 8.076], [7.83, 5.786, 5.764], [5.217, 8.398, 10.578], [1.404, 4.589, 6.628], [6.616, 6.65, 19.039], [0.201, 6.567, 11.499], [8.938, 6.659, 6.618], [8.978, 0.225, 6.846], [1.858, 1.668, 11.368], [2.813, 1.052, 8.926], [0.202, 5.248, 10.53], [2.953, 0.759, 10.501], [2.452, 9.707, 10.676], [4.211, 4.821, 10.869], [6.668, 7.002, 12.306], [8.029, 9.513, 7.404], [7.71, 1.516, 17.235], [10.313, 1.306, 24.196], [5.065, 9.14, 23.095], [1.566, 7.701, 24.62], [6.814, 1.305, 24.197], [1.004, 2.945, 17.811], [10.313, 6.556, 24.195], [5.239, 9.412, 20.992], [3.315, 8.023, 22.803], [8.563, 9.143, 23.098], [3.315, 6.552, 24.192], [4.036, 5.661, 18.268], [1.561, 5.26, 24.562], [1.564, 3.889, 23.094], [10.39, 5.083, 20.433], [8.559, 5.262, 24.568], [2.925, 2.139, 20.529], [1.178, 1.477, 20.447], [8.565, 2.455, 24.622], [3.81, 8.799, 18.206], [6.814, 2.775, 22.807], [7.604, 5.473, 16.127], [8.565, 7.704, 24.623], [5.064, 7.701, 24.621], [8.563, 3.892, 23.096], [2.738, 3.174, 18.854], [8.879, 10.253, 17.249], [6.93, 0.046, 20.577], [8.488, 9.146, 20.954], [3.314, 2.773, 22.801], [5.062, 2.452, 24.621], [8.282, 7.949, 19.151], [8.559, 0.013, 24.571], [10.302, 0.053, 22.611], [6.383, 1.655, 19.588], [7.381, 9.608, 15.588], [1.567, 2.451, 24.62], [3.31, 0.048, 22.61], [3.182, 5.381, 20.173], [8.45, 3.898, 20.93], [4.994, 4.282, 20.862], [6.034, 5.382, 17.326], [1.685, 4.438, 16.597], [7.048, 4.117, 18.684], [10.021, 3.866, 18.83], [1.565, 9.139, 23.094], [10.313, 8.027, 22.807], [6.809, 0.052, 22.611], [1.561, 0.01, 24.564], [5.064, 3.89, 23.094], [3.311, 5.298, 22.609], [10.056, 1.311, 18.286], [1.465, 6.56, 12.509], [6.814, 6.553, 24.196], [6.808, 5.302, 22.609], [6.903, 5.159, 20.418], [1.705, 3.987, 21.06], [1.34, 6.069, 19.64], [5.065, 0.01, 24.566], [2.776, 5.6, 14.664], [6.815, 8.026, 22.807], [3.682, 0.583, 19.599], [10.302, 5.302, 22.61], [8.325, 2.489, 19.058], [10.369, -0.004, 20.391], [10.314, 2.777, 22.807], [3.314, 1.303, 24.194], [3.408, 9.065, 20.216], [5.064, 5.259, 24.565], [10.132, 2.711, 15.92], [8.691, 1.181, 20.55], [9.889, 9.344, 18.83], [5.474, 3.724, 16.262], [0.567, 1.296, 15.502], [1.516, 9.264, 20.928], [2.011, 1.575, 16.49], [2.198, 7.134, 16.678], [7.77, 3.293, 15.18], [5.164, 0.788, 15.195], [3.628, 3.047, 14.942], [10.673, 6.24, 15.222], [5.03, 2.54, 13.128], [1.296, 1.625, 13.894], [6.046, 9.463, 12.968], [10.173, 10.33, 15.668], [8.841, 6.36, 20.269], [7.127, 9.672, 18.691], [8.59, 7.307, 15.021], [3.077, 6.363, 13.129], [6.432, -0.069, 14.398], [5.258, 0.547, 17.675], [8.676, 8.071, 17.201], [3.784, 7.231, 17.413], [3.798, 7.159, 20.427]]}, "run_times": ["melt and quench of 2 cells with the learned potential PET-MAD, 64 runs (166 atoms): 2,563 to 6,130 s each on 4 vCPUs (AMD EPYC, Intel Xeon).", "r²SCAN relaxation, 128 runs (166 atoms): 280 to 3,673 s each on 16 vCPUs (AMD EPYC, Intel Xeon).", "HSE06 single point, 4 runs (166 atoms): 729 to 1,142 s each on 16 vCPUs (AMD EPYC)."]}